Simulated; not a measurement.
{"formula": "Mn3Co20B6", "space_group": "Fm-3m", "property": "surface energy and work function", "of": {"face": "(1 1 1)", "terminations": ["MnCo6, with Co at 0.90 Å beneath it as cut", "Co, with Mn at 0.60 Å beneath it as cut"]}, "method": {"name": "r²SCAN on a slab", "program": "dft", "known_error": "In our r²SCAN tests on four faces of Fe and Ni, work functions were 0.25 to 1.0 eV too low, and Fe's mean surface energy matched measurement; other magnets' are untested."}, "notes": ["The slab was started in the crystal's magnetic order, and no other was tried at the face.", "The surface stress is rough: in our test on one face of a metal, it went from 0.8 to 1.9 N/m with the mesh and the thickness.", "The moments are sizes, for each element's outermost atoms, however deep those lie. Each is within a sphere whose radius is about 0.4 of its atom's shortest bond, so a change in that bond at the face changes the value by that alone.", "The cut breaks 38.2 Co–Co (2.55 to 2.58 Å), 23.3 Mn–Co (2.41 to 2.85 Å), 12.7 Co–B (2.07 Å) and 6.4 Mn–B (2.82 Å) bonds per nm², for the two new faces together.", "The slab's two sides differ, so its energy and stress are their means, and any pair of numbers is in the order of the terminations.", "The slab is bare and stoichiometric. A learned potential (PET-OMat) chose its cut and starting positions, from which r²SCAN relaxed it, with its middle held. A reconstruction may have been missed, and no other thickness was tried.", "The remaining notes are on the crystal's structure and ground state.", "r²SCAN puts the magnetic metals Cr, Fe and Co too low in energy beside many of their compounds, so one that has been made can seem unstable, most of all where that element is among its competing phases.", "r²SCAN can give a metal moments that are too large, or that the real one lacks, and can choose the wrong order."], "structure": {"cell": {"a": 10.435}, "sites": [["Mn", "4a", 0, 0, 0], ["Mn", "8c", 0.25, 0.25, 0.25], ["Co", "32f", 0.3833, 0.3833, 0.3833], ["Co", "48h", 0, 0.173, 0.173], ["B", "24e", 0.2702, 0, 0]], "relaxed_in": "r²SCAN", "starting_structure": "a calculated one from the Materials Project", "slab": {"atoms": 58, "thickness_A": 12.0, "surface_cell": {"a": 7.38, "b": 7.38, "gamma": 120.0}}}, "values": {"mean_surface_energy_J_per_m2": 2.42, "work_function_eV": [4.67, 4.64], "mean_tensile_surface_stress_averaged_over_directions_N_per_m": 1.9, "outer_atoms_move_out_from_slab_middle_A": [{"Mn": 0.4, "Co": -0.12}, {"Co": -0.08}], "moment_within_spheres_of_topmost_atoms_μB": [{"Mn": 3.94, "Co": 1.82}, {"Mn": 3.87, "Co": 1.72}], "their_moment_within_spheres_in_the_crystal_μB": [{"Mn": 3.47, "Co": 1.63}, {"Mn": 3.45, "Co": 1.28}]}, "ground_state": {"method": "r²SCAN", "program": "dft", "energy_above_hull_meV_per_atom": 44, "magnetic_order": "ferromagnetic"}, "notes_on_the_results": {"notes": ["Another cut of this face gives 2.37 J/m², as the mean of its two sides."]}, "run_times": {"this_property": ["The learned potential PET-OMat, first guess at the structure, which DFT may not use (29 atoms): 9 s on 4 vCPUs (AMD EPYC).", "The learned potential PET-OMat, screening and relaxations of candidate slabs, 3 runs (at most 96 atoms): from 40 s (1 face) to 59 s (3 faces) on 16 vCPUs, summing to 2.4 min.", "r²SCAN relaxation in a fixed cell, 2 runs (spin-polarised, cell with vacuum): 7 s (58 atoms, 25 k-points, 5 steps) and 13 s (87 atoms, 20 k-points, 6 steps) on one H100 GPU.", "r²SCAN single point, 3 runs (spin-polarised): from 7 s (58 atoms, 64 k-points, cell with vacuum) to 14 s (87 atoms, 48 k-points, cell with vacuum) on one H100 GPU, summing to 29 s.", "r²SCAN single point (29 atoms, 704 k-points, spin-polarised): 1.7 min on 16 vCPUs (AMD EPYC).", "r²SCAN relaxation in a fixed cell, 3 runs (58 atoms, 25 k-points, spin-polarised, cell with vacuum): from 89 s (5 steps) to 2.3 min (7 steps) on 16 vCPUs (AMD EPYC), summing to 5.4 min.", "r²SCAN single point, 4 runs (spin-polarised): from 1.9 min (58 atoms, 64 k-points, cell with vacuum) to 3.2 min (29 atoms, 832 k-points) on 16 vCPUs (AMD EPYC), summing to 11 min.", "Together these used 5.6 vCPU-hours and 49 s of an H100.", "These runs were for 5 cuts of its faces together."]}}